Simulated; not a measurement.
{"formula": "Re4Si7", "space_group": "Cm", "property": "the band gap in LAK, TASK, mTASK or HLE17, semilocal stand-ins for a hybrid", "method": {"name": "a meta-GGA made for gaps, starting from the crystal as relaxed in r²SCAN", "program": "VASP 6.6.1", "settings": {"functional": "mTASK"}, "run_in": "mTASK", "in_general": "Each meta-GGA is self-consistent on the ground state's structure and magnetic order, without spin–orbit coupling. In our tests against measured gaps, mean errors for s–p semiconductors and wide-gap insulators were: TASK +0.1 and −0.5 eV, mTASK +0.4 and +0.5, LAK −0.2 and −2.4, HLE17 −0.3 and −1.7, and r²SCAN −0.6 and −2.5. All were low for oxides with empty d shells, and TASK averaged −0.7 in oxides and fluorides. VASP gives the levels, and our own scripts find the band edges. Any check in GPAW calls Libxc through a wrapper of our own for LAK and HLE17, and makes some of its PAW files afresh.", "caveats": ["The semiconductor called ReSi₂ lacks an eighth of that Si. This is Re₄Si₇, with those vacancies ordered."]}, "values": {"band_gap_in_mTASK_in_eV": 0.13, "excess_of_the_least_direct_gap_over_the_band_gap_in_mTASK_in_eV": 0.25}, "structure": {"cell": {"a": 23.149, "b": 3.141, "c": 8.287, "beta": 92.82}, "sites": [["Re", "2a", 0, 0, 0], ["Re", "2a", 0.1161, 0, 0.8585], ["Re", "2a", 0.2455, 0, 0.7395], ["Re", "2a", 0.3711, 0, 0.6078], ["Re", "2a", 0.4972, 0, 0.4774], ["Re", "2a", 0.6223, 0, 0.3676], ["Re", "2a", 0.7462, 0, 0.2566], ["Re", "2a", 0.8706, 0, 0.1137], ["Si", "2a", 0.0381, 0, 0.2838], ["Si", "2a", 0.0774, 0, 0.5743], ["Si", "2a", 0.1728, 0, 0.1298], ["Si", "2a", 0.2035, 0, 0.4497], ["Si", "2a", 0.3287, 0, 0.3127], ["Si", "2a", 0.3414, 0, 0.8926], ["Si", "2a", 0.4528, 0, 0.1852], ["Si", "2a", 0.5301, 0, 0.7793], ["Si", "2a", 0.5823, 0, 0.0718], ["Si", "2a", 0.6634, 0, 0.6761], ["Si", "2a", 0.7597, 0, 0.9702], ["Si", "2a", 0.7896, 0, 0.5454], ["Si", "2a", 0.9157, 0, 0.4161], ["Si", "2a", 0.9227, 0, 0.797]], "relaxed_in": "r²SCAN", "starting_structure": "a calculated one from the Materials Project"}, "notes_on_the_results": {"notes": ["Band gap in mTASK, by VASP, on the structure that r²SCAN gave: 0.13 eV, indirect, from the zone-boundary point k = (1, 0, 0) to a point near k = (1, 0.16, 0). The least direct gap is 0.38 eV, at the zone-boundary point k = (1, 0, 0). Here k is in the reciprocal axes of the conventional cell.", "Band gap in r²SCAN itself, by our DFT code in the ground state: none, as the valence and conduction bands overlap, by at least 0.03 eV. The valence bands' top is at the zone-boundary point k = (1, 0, 0), and the conduction bands' bottom at a point near k = (1, 0.16, 0)."]}, "run_times": {"this_calculation": ["VASP, mTASK ground state and band-edge search (22 atoms, 80 k-points): 22 min on 16 vCPUs (AMD EPYC)."]}}